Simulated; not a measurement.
{"formula": "Mg3HgO4", "space_group": "Cmmm", "property": "point defect", "of": {"defect": "Hg vacancy"}, "method": {"name": "HSE06 supercell at one k-point, with the atoms held where r²SCAN left them after a search in PBEsol, and corrected for its size", "program": "VASP 6.6.1, with our DFT code for the band gap and the permittivities, and pydefect 0.10.1 for the correction", "known_error": "This sort of defect wasn't checked systematically, but donors' levels deeper than 0.1 eV were 0.3 eV from measured ones on average, and anion vacancies' 0.5 eV; it binds localised holes less deeply than our study in r²SCAN, by up to 2 eV in the widest gaps."}, "notes": ["Charges from +2 to −2 were calculated, in a supercell of 96 atoms whose images lie 10.8 Å apart. There, at one mean-value k-point, away from Γ, VASP relaxed 24 defect structures with PBEsol, and then, with r²SCAN, the best at each charge that the defect held. A relaxation stops, often at its first step in the second functional, once it is predicted to gain under 4 meV more in the first or 8 meV in the second, and that gain is counted. One that runs out of steps may have up to 50 meV left. The size correction (after Kumagai and Oba) uses a static permittivity of 18 to 22 by axis.", "At a charge of 0 or above, the vacancy's holes can bond the anions around it in many ways. So further starting structures brought those anions together, or moved one towards the empty site. The most promising new structures, if any, were also relaxed in r²SCAN, and count where it finds them clearly lower. A still lower one isn't ruled out.", "The remaining notes are on the crystal's structure and ground state.", "The gap in r²SCAN is typically 20 to 30% too narrow, by our tests."], "caution": "Some of these results are doubtful; see the notes after them.", "structure": {"cell": {"a": 6.297, "b": 8.805, "c": 3.1}, "sites": [["Mg", "2a", 0, 0, 0], ["Mg", "4f", 0.25, 0.25, 0.5], ["Hg", "2b", 0.5, 0, 0], ["O", "4h", 0.2184, 0, 0.5], ["O", "4i", 0, 0.2371, 0]], "relaxed_in": "r²SCAN", "starting_structure": "a guess, made by putting other elements into a known structure and scaling its cell"}, "values": {"host_band_gap_eV": 2.15, "stable_charges": null, "transition_levels": [{"charges": "0/-1", "above_valence_band_eV": null, "below_conduction_band_eV": null}, {"charges": "-1/-2", "above_valence_band_eV": null, "below_conduction_band_eV": null}]}, "ground_state": {"method": "r²SCAN", "program": "our DFT code", "energy_above_hull_meV_per_atom": 171, "magnetic_order": "none"}, "notes_on_the_results": {"notes": ["VASP then ran HSE06 on two of the defect's structures and on the perfect cell, with the atoms held. Those are the states that were stable in r²SCAN or might become so, and the hybrid hasn't tested any other charge. The valence-band top is the perfect cell's highest level, moved by r²SCAN's step from its k-point to the true top, and the gap of 2.1 eV is HSE06's by our DFT code. These values leave out spin–orbit coupling, which narrows the ground state's gap by 0.05 eV.", "As the Fermi level rises through the gap, the defect's charge seems to go from 0 to −1, then −2. (0/−1) isn't settled: at a charge of 0, a further hole may well be held like the one before it, but this method can't show by how much. (−1/−2) isn't settled: at a charge of −1, the study in r²SCAN, with self-interaction taken out, traps its hole, and the hybrid binds it less than that study does, and by under 0.6 eV if at all, on a structure from that study. It isn't known whether the defect can turn positive.", "Counting from the valence-band top, the study from r²SCAN's energies, in the same gap, has (0/−1) not settled; (−1/−2) at 0.80 eV. That study's energy at a charge of −1 isn't plain r²SCAN's, whose self-interaction tends to spread a carrier. The trapped hole's energy is taken from its orbital, as calculated in the same structure without that carrier.", "At a charge of −2, its 6 nearest O (at first 2.31 to 2.35 Å away) move by under 0.05 Å on average.", "With self-interaction taken out, the study in r²SCAN traps a hole 0.80 eV from the valence-band top, at a charge of −1. Methods can differ by half an eV or more on such a carrier, even on one structure.", "These further numbers aren't settled. A state at a charge of −1 isn't counted, since a carrier is bound less than in r²SCAN with its self-interaction taken out. If it is counted, then by HSE06's own states, at −1 and −2, (−1/−2) lies 0.44 eV above the valence-band top.", "The study in r²SCAN has these doubts, which the hybrid hasn't tested. With the Fermi level at the valence-band top, Mg on Hg's site and a distant vacancy of Mg together cost 1.5 eV less, so there this vacancy may turn into such a pair."]}, "run_times": {"this_property": ["Our DFT code, r²SCAN single point (8 atoms, 120 k-points): 4 s on 4 vCPUs (AMD EPYC).", "Our DFT code, HSE06 single point with band energies (8 atoms, 225 k-points, bands at 4 k-points): 50 s on 16 vCPUs (AMD EPYC).", "Our DFT code, r²SCAN single point with band energies (8 atoms, 250 k-points, bands at 4 k-points): 4 s on 4 vCPUs (AMD EPYC).", "Our DFT code, r²SCAN DFPT Γ-point phonons, permittivity and Born charges with their ground state (8 atoms, 180 k-points, further k-points of its own for the field's response): 21 s on 16 vCPUs (AMD EPYC).", "pydefect, finite-size charge corrections, 26 runs: 2 to 3 s each on 4 vCPUs, summing to 59 s.", "Its runs, timed or not, include those on the perfect crystal, and the semilocal search for the defect's structures."]}}